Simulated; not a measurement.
{"formula": "Ag(O2)F", "space_group": "C222_1", "property": "band gap and magnetic moments under pressure", "method": {"name": "r²SCAN, from cells of slightly less and more volume with the shape and atoms relaxed, at 0 K", "program": "dft", "known_error": "In our tests of r²SCAN on nine mostly stiff crystals without moments, the gap's dE/d ln V was on average 1.0 eV from the measured one and its dE/dP 7 meV per GPa, though a soft crystal's error per GPa can be many times that, and those tests say nothing of a magnet's slopes."}, "notes": ["The remaining notes are on the crystal's structure and ground state.", "Where the moments lie on non-metals, the gap in r²SCAN can be far narrower than a hybrid functional's.", "r²SCAN can choose the wrong magnetic order, or give one to a crystal that really has none."], "caution": "Some of these results are doubtful; see the notes after them.", "values": {"gap_slope_with_pressure_meV_per_GPa": 30.3, "gap_slope_with_log_volume_eV": -0.68, "least_direct_gap_slope_with_log_volume_eV": null, "log_moment_slope_with_log_volume": 1.08, "hydrostatic_bulk_modulus_GPa": 22.6}, "structure": {"cell": {"a": 4.325, "b": 12.856, "c": 4.155}, "sites": [["Ag", "4b", 0, 0.1715, 0.25], ["O", "8c", 0.242, 0.0458, 0.546], ["F", "4b", 0, 0.7463, 0.25]], "relaxed_in": "r²SCAN", "starting_structure": "a calculated one from the Open Quantum Materials Database"}, "ground_state": {"method": "r²SCAN", "program": "dft", "energy_above_hull_meV_per_atom": 69, "band_gap_eV": 1.21, "magnetic_order": "antiferromagnetic"}, "notes_on_the_results": {"notes": ["With 2% less and more volume (steps of 0.02 in ln V), and the shape and atoms relaxed, in the same magnetic order, the pressure changes by +0.49 and −0.41 GPa, which is a bulk modulus of 22.6 GPa. Each 1% of volume changes a by 0.46%, b by 0.05% and c by 0.48%.", "The r²SCAN gap changes by +13 meV when squeezed and by −15 meV when stretched, so dE/d ln V is −0.68 eV and dE/dP is 30.3 meV per GPa.", "The least direct gap changes by +18 meV when squeezed and by −32 meV when stretched. Those make no single slope. The squeezed side alone gives a dE/d ln V of −0.91 eV and the stretched side −1.60, and neither counts as a result.", "The integral of the spin density's size, which is 0.43 μB per atom, changes by −2.21% when squeezed and by +2.12% when stretched, so d ln m/d ln V is 1.08.", "A slope of under 1 eV in the volume is within the method's error, so even its sign is unsure.", "The remaining notes are on the crystal's structure and ground state.", "The crystal's relaxation began in space group P2_1 with 8 atoms in the primitive cell, and ended within 0.03 Å of the higher symmetry of space group C222_1.", "Only estimates put some other structures of this formula higher, so one may still be lower. They rest partly on a stored DFT result in the DFT code's r²SCAN+D3, shifted by a fit to the scale of the DFT code's r²SCAN, and partly on a structure that a learned potential relaxed, and DFT didn't."]}, "run_times": {"this_property": ["r²SCAN relaxation in a fixed cell, 9 runs (8 atoms, 324 k-points, spin-polarised): from 21 s (1 step) to 54 s (6 steps) on 16 vCPUs (AMD EPYC), summing to 5.5 min.", "r²SCAN single point with band energies, 3 runs (8 atoms, 324 k-points, bands at 150 k-points, spin-polarised): 20 to 24 s each on 16 vCPUs (AMD EPYC), summing to 65 s.", "Together these used 1.8 vCPU-hours."]}}